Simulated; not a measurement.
{"material": "A free film of antipolar orthorhombic (Pbca) HfO2 with (001) faces, 4 layers of cations thick, at its crystal's own lattice, bare", "series": ["A free film of HfO2 with faces that come from the fluorite cube's {100}, 4 layers of cations thick, at its crystal's own lattice, bare. What changes is the phase and its face.", "A free film of antipolar orthorhombic (Pbca) HfO2 with (001) faces, at its crystal's own lattice, bare. What changes is the thickness.", "A free film of a compound in the phase antipolar orthorhombic (Pbca) with (001) faces, 4 layers of cations thick, at its crystal's own lattice, bare. What changes is the compound."], "method": "Plane-wave PAW DFT in VASP 6.6.1, with static nuclei and a 600 eV cutoff, on a neutral periodic film of Hf16O32 with 14 Å of vacuum and a dipole correction. It was cut from the crystal's r²SCAN+rVV10 structure (indexed on a cell of 9.976, 5.215 and 5.042 Å at 90.0°, 90.0° and 90.0°), with a face of 5.215 × 9.976 Å at 90.0°. Energies are on a 2×1 k-mesh that is shifted off Γ. Levels are on a 2×2 one with Γ, which can miss a band's edge, and so are HSE06's energies, as differences from r²SCAN+rVV10's. One-shot HSE06 is HSE06's energy and levels on r²SCAN+rVV10's orbitals, without self-consistency. There is no vibrational energy, substrate or electrode. The learned potential PET-MAD, with an electrostatic term of ours, relaxed 2132 arrangements of a face on 6 cuts of the crystal, with the inside held, and then 107 whole films. It also relaxed 13 starts made from the forms that like films take at another thickness or strain, in a smaller cell or in a like compound. With steps from PET-MAD, r²SCAN+rVV10 relaxed 6 structures, and this is the lowest that keeps the phase. The others ended +0.02, +0.02, +0.02, +0.14 and -1.44 eV from it. No larger cell was searched, and no other phase unless this film or a like one fell into it. Every atom was free, with no symmetry. The other functionals' values are single points on that structure and on its crystal's. By our own marks, a film keeps its phase if at most a twentieth of its middle layers' bonds break, as few are new, and as vectors they lie within 0.35 Å of the crystal's on average. A bond that moves by over 1.2 Å counts as broken.", "known_errors": ["r²SCAN+rVV10's bare surface energies, as means over Wulff shapes, against 17 measured on oxides, nearly all by calorimetry on powders: 28% off on average (our mark is 25%), and 7 are too large in size; the changes between them are 79% off (mark 50%), and 37 of 49 go the right way. This missed our marks. The measurements disagree too: monoclinic ZrO2 has 3.45 J/m² by its heat of solution (Radha et al., 2009), and 1.93 by that of adsorbing water (Drazin and Castro, 2015).", "r²SCAN+rVV10's shifts of the outer atoms, against 18 from diffraction on TiO2, Al2O3, MgO and ZnO: 64% off on average (our mark is 40%), and 12 are too large in size; 16 of 18 have the right sign. This missed our marks.", "The crystals' ionisation energies in HSE06, one-shot or self-consistent, against 9 from photoemission on oxides and GaN: 7% off on average (our mark is 10%), and 3 are too large in size; the changes between them are 71% off (mark 50%), and 24 of 27 go the right way. This missed our marks.", "A search with twice the effort, from another seed, found a lower form, by over 0.02 J/m², in 0 of 40 bare films that keep their phase. The largest gain was 0.00 J/m², or 0% of their mean surface energy.", "The records give the forms so found, but a film with no such start may have missed as much.", "In PBEsol, Quantum ESPRESSO's energies for each area differ from VASP's by 1.1% on average, in 82 of our bare films.", "On average over the 348 of our bare HfO2 films that had both, one-shot HSE06 differs from self-consistent HSE06 by 0.3% in the energy for each area, +0.05 eV (+0.6%) in the ionisation energy and +0.13 eV (+2.5%) in the gap.", "Another code, our DFT code, with its own PAW files, puts the polar, antipolar and tetragonal crystals' r²SCAN+rVV10 energies over the monoclinic's within 2.1 meV per cation of VASP's, and within 3.5%."], "doubts": ["It was cut through a plane of cations, which left at least one face grooved or stepped, with its outer plane only partly filled. Its layers here are equal groups of cations in order of their heights as cut, and one may span two planes.", "Some of these results are doubtful; see the notes after them."], "thickness_at_the_crystal's_density_nm": 1.01, "r²SCAN+rVV10_phase": "Of the 68 bonds that its middle has as cut, it has broken 0, and it has made 0 new. As vectors they lie 0.17 Å from the crystal's. The coordination there is 6.6. So it keeps its phase. It is only metastable, as another film that was found lies 1.44 eV a cell (90 meV per cation) lower in r²SCAN+rVV10, at the same lattice. Of the 84 bonds that that one's middle has as cut, it has broken 13, and it has made 8 new. As vectors they lie 0.70 Å from the crystal's. The coordination there is 6.5. So it has left its phase, as it was cut. Of the compound's crystals that we calculated, each turned and strained to fit, the nearest to its middle is tetragonal (P4₂/nmc), with the atoms a root-mean-square 0.39 Å off, and the next is cubic P-43m (the rhombohedral R3m phase before any strain), at 0.42 Å. That is no close fit.", "energies": {"about": "The film's energy over that of its crystal, for the area of its two faces, so it's their mean.", "surface_energy_J_per_m2": {"r²SCAN+rVV10": 2.193, "r²SCAN": 1.92, "PBEsol": 1.778, "LDA": 2.021, "one-shot HSE06": 1.747, "spread_as_percent_of_the_main_value": 20}, "the_compound's_usual_phase": "monoclinic (P2₁/c)", "the_film's_energy_over_that_phase's_crystal_meV_per_cation": {"r²SCAN+rVV10": 914.1, "r²SCAN": 823.4, "PBEsol": 764.1, "LDA": 849.2, "one-shot HSE06": 766.2}, "its_own_crystal's_part_of_that_meV_per_cation": {"r²SCAN+rVV10": 24.0, "r²SCAN": 44.1, "PBEsol": 42.3, "LDA": 28.9, "one-shot HSE06": 56.9}}, "r²SCAN+rVV10_stress": {"about": "The film's stress beyond its crystal's, as the mean of its two faces. It's positive where a face would shrink, and x is along the cell's first axis.", "surface_stress_N_per_m": {"xx": -1.96, "yy": 1.53, "xy": 0.0}}, "levels_eV": {"the_top's_vacuum_over_the_bottom's": {"r²SCAN+rVV10": 0.0, "r²SCAN": 0.0, "PBEsol": 0.0, "LDA": 0.0}, "about_the_edges": "Against the vacuum beside each face. The film's own edges are its last filled and first empty levels, wherever in the film they lie. The crystal's edges are those of the bulk, placed by the mean potential at the middle layers' cations, so they leave out surface states and confinement.", "the_film's_own_edges": {"r²SCAN+rVV10": {"top": {"ionisation_energy": 6.35, "electron_affinity": 1.8}, "bottom": {"ionisation_energy": 6.36, "electron_affinity": 1.81}, "gap": 4.55}, "one-shot HSE06": {"top": {"ionisation_energy": 7.12, "electron_affinity": 1.42}, "bottom": {"ionisation_energy": 7.12, "electron_affinity": 1.42}, "gap": 5.7}}, "the_crystal's_edges": {"r²SCAN+rVV10": {"top": {"ionisation_energy": 6.76, "electron_affinity": 1.84}, "bottom": {"ionisation_energy": 6.77, "electron_affinity": 1.84}, "gap": 4.92}, "one-shot HSE06": {"top": {"ionisation_energy": 7.52, "electron_affinity": 1.34}, "bottom": {"ionisation_energy": 7.52, "electron_affinity": 1.35}, "gap": 6.18}}, "a_triplet's_energy_over_this_state_in_r²SCAN+rVV10": "about 4.8. "}, "r²SCAN+rVV10_structure": {"about": "Coordinations are Hoppe's effective ones, with their weighted bond lengths. An anion's charge is Bader's, with its hydrogens'. A face's anions are those down to 1.2 Å under its outer layer of cations.", "space_group_within_0.05_A": "Pca2_1", "its_cut_leaves_two_like_faces": true, "the_crystal": {"coordination": 6.9, "bond_A": 2.132, "bader_charge_e": 2.66, "anions": ["8 O on 3 cations at 2.10 Å, -1.32 e", "8 O on 4 cations at 2.17 Å, -1.34 e"]}, "layers_of_cations_from_the_top": {"coordination": [5.4, 6.6, 6.6, 5.4], "bond_A": [2.06, 2.13, 2.13, 2.06], "bader_charge_e": [2.59, 2.65, 2.65, 2.59]}, "each_face's_anions_and_any_foreign_ones_inside": {"top": ["2 O on 2 cations at 1.98 Å, -1.27 e", "6 O on 3 cations at 2.10 Å, -1.30 e"], "bottom": ["2 O on 2 cations at 1.98 Å, -1.27 e", "6 O on 3 cations at 2.10 Å, -1.30 e"]}, "cell_A": [[5.215, 0.0, 0.0], [0.0, 9.976, 0.0], [0.0, 0.0, 24.8]], "fractional_positions": {"O": "0.3495 0.6966 0.7175; 0.8494 0.8035 0.7173; 0.7384 0.5134 0.6541; 0.2382 0.9868 0.6541; 0.7210 0.0253 0.6526; 0.2211 0.4748 0.6526; 0.1261 0.7198 0.6184; 0.6259 0.7803 0.6183; 0.6110 0.2925 0.5814; 0.1110 0.2076 0.5813; 0.2567 0.9749 0.5510; 0.7568 0.5250 0.5509; 0.2337 0.4757 0.5499; 0.7337 0.0242 0.5499; 0.8788 0.7973 0.5202; 0.3788 0.7026 0.5202; 0.3788 0.2026 0.4799; 0.8787 0.2973 0.4798; 0.7337 0.5241 0.4502; 0.2337 0.9757 0.4502; 0.7568 0.0249 0.4491; 0.2567 0.4748 0.4491; 0.1111 0.7074 0.4187; 0.6110 0.7923 0.4187; 0.1261 0.2196 0.3816; 0.6261 0.2800 0.3816; 0.2210 0.9746 0.3474; 0.7210 0.5251 0.3474; 0.2383 0.4865 0.3459; 0.7383 0.0131 0.3459; 0.3492 0.1965 0.2826; 0.8492 0.3032 0.2825", "Hf": "0.0122 0.6402 0.6881; 0.5119 0.8599 0.6881; 0.9614 0.9067 0.6038; 0.4615 0.5934 0.6037; 0.9617 0.3914 0.6004; 0.4616 0.1086 0.6004; 0.5319 0.3781 0.5013; 0.0319 0.1218 0.5013; 0.5319 0.8781 0.4987; 0.0319 0.6218 0.4987; 0.9617 0.8913 0.3996; 0.4617 0.6085 0.3996; 0.9615 0.4065 0.3963; 0.4615 0.0932 0.3963; 0.0119 0.1401 0.3119; 0.5120 0.3597 0.3119"}}, "notes_on_the_results": {"doubts": ["Any faces with which it leaves its phase are passed over, so its faces needn't be those that it has at other thicknesses.", "No barrier towards the lower film was calculated, so this one may only rest on a shoulder on the way there."]}, "run_times": ["a crystal's r²SCAN+rVV10 relaxation in VASP, with steps from PET-MAD, 3 runs (12 to 24 atoms): 415 to 482 s each on 16 vCPUs (AMD EPYC).", "a search of the faces with the learned potential PET-MAD, 6 runs (48 atoms): 231 to 571 s each on 16 vCPUs (Intel Xeon).", "a film's r²SCAN+rVV10 relaxation in VASP, with steps from PET-MAD, 6 runs (48 atoms): 418 to 1,273 s each on 16 vCPUs (AMD EPYC, Intel Xeon).", "relaxations with the learned potential PET-MAD, 4 runs (48 atoms): 56 to 104 s each on 8 vCPUs (AMD EPYC, Intel Xeon).", "a film's single points in VASP, in r²SCAN+rVV10, r²SCAN, PBEsol and the LDA, with Bader's charges by critic2 (48 atoms): 687 s on 16 vCPUs (AMD EPYC).", "a film's r²SCAN+rVV10 single point in VASP, as a triplet (48 atoms): 1,165 s on 16 vCPUs (AMD EPYC).", "a film's one-shot HSE06 single point in VASP, after one in r²SCAN+rVV10 (48 atoms): 716 s on 16 vCPUs (AMD EPYC).", "a crystal's single points in VASP, in r²SCAN+rVV10, r²SCAN, PBEsol and the LDA, with Bader's charges by critic2 (24 atoms): 298 s on 8 vCPUs (AMD EPYC).", "a crystal's one-shot HSE06 single point in VASP, after one in r²SCAN+rVV10, 2 runs (24 atoms): 238 to 265 s each on 16 vCPUs (AMD EPYC, Intel Xeon).", "a crystal's single points in VASP, in r²SCAN+rVV10, r²SCAN, PBEsol and the LDA, with Bader's charges by critic2, 2 runs (12 to 24 atoms): 176 to 325 s each on 16 vCPUs (AMD EPYC).", "a crystal's one-shot HSE06 single point in VASP, after one in r²SCAN+rVV10 (12 atoms): 135 s on 8 vCPUs (AMD EPYC).", "a crystal's r²SCAN+rVV10 relaxation in VASP, with steps from PET-MAD, 6 runs (12 atoms): 264 to 519 s each on 8 vCPUs (AMD EPYC)."]}